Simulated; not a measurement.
{"formula": "La3RhIn3Pb2", "space_group": "P-62m", "property": "Bader charges", "method": {"name": "r²SCAN, with Bader's analysis of the density", "program": "our DFT code", "known_error": "In our tests on over 100 crystals, our DFT code's and VASP's mean charges of an element differed by 0.01 e in the median, and by about 0.3 e at most, in perchlorates, where our DFT code's match a calculation with all the electrons."}, "notes": ["A Bader charge is not an oxidation state: in a salt it's usually smaller, and in an alloy it also counts how the atoms share the space.", "Our own script averages the atoms' charges, and gives any maximum of the density on a bond between two like atoms of a non-metal or metalloid to those atoms.", "Electrons between the atoms, as in an electride, count as an atom's unless the density has a maximum there.", "The values leave out spin–orbit coupling."], "structure": {"cell": {"a": 7.869, "c": 4.643}, "sites": [["La", "3f", 0.3844, 0, 0], ["Rh", "1a", 0, 0, 0], ["In", "3g", 0.7762, 0, 0.5], ["Pb", "2d", "1/3", "2/3", 0.5]], "relaxed_in": "r²SCAN", "starting_structure": "a calculated one from the Alexandria database"}, "values": {"mean_charges_e": {"La": 1.4, "Rh": -1.21, "In": -0.15, "Pb": -1.27}, "mean_basin_volumes_Å3": {"La": 24.8, "Rh": 24.4, "In": 25.9, "Pb": 36.2}}, "ground_state": {"method": "r²SCAN", "program": "our DFT code", "energy_above_hull_meV_per_atom": 0, "magnetic_order": "none"}, "run_times": {"this_property": ["Our DFT code, r²SCAN single point with Bader charges (9 atoms, 539 k-points): 73 s on 4 vCPUs (Intel Xeon)."]}}